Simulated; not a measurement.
{"formula": "Fe2Ge", "space_group": "P-62m", "property": "plasma frequency and Fermi velocity", "method": {"name": "r²SCAN", "program": "The DFT code and BoltzTraP2 26.3.1", "known_error": "In our tests on 28 metals, its plasma frequencies missed the measured ones by 13% in the median and were mostly too high, most of all in the magnets Fe and FeSn, at 1.7 and 2.6 times the measured."}, "notes": ["BoltzTraP2 interpolated the bands from 968 irreducible k-points. The sums over the Fermi surface are at 300 K, without spin–orbit coupling. The plasma frequency is Drude's, unscreened. All electrons are taken to have one mean free path λ, which isn't calculated. Correlations that make electrons heavier are left out.", "These are the figures of the magnetic order that is given, and can change much with that order.", "The remaining notes are on the crystal's structure and ground state.", "r²SCAN puts the magnetic metals Cr, Fe and Co too low in energy beside many of their compounds, so one that has been made can seem unstable, most of all where that element is among its competing phases.", "r²SCAN can give a metal moments that are too large, or that the real one lacks, and can choose the wrong order."], "caution": "The crystal's structure or ground state is in some doubt; see the notes after the results.", "structure": {"cell": {"a": 6.528, "c": 3.047}, "sites": [["Fe", "3f", 0.3892, 0, 0], ["Fe", "3g", 0.7268, 0, 0.5], ["Ge", "1a", 0, 0, 0], ["Ge", "2d", "1/3", "2/3", 0.5]], "relaxed_in": "r²SCAN", "starting_structure": "a calculated one from the Open Quantum Materials Database"}, "values": {"plasma_frequency_eV": 3.31, "rms_fermi_velocity_1e5_m_per_s": 3.57, "resistivity_times_mean_free_path_1e-16_ohm_m2": 23.4, "lowest_plasma_frequency_eV": 3.08, "highest_plasma_frequency_eV": 3.73, "resistivity_times_mean_free_path_along_best_axis_1e-16_ohm_m2": 17.5, "resistivity_times_mean_free_path_along_worst_axis_1e-16_ohm_m2": 28.1, "spin_polarisation_of_current_percent": 74}, "ground_state": {"method": "r²SCAN", "program": "dft", "energy_above_hull_meV_per_atom": 107, "magnetic_order": "ferromagnetic"}, "notes_on_the_results": {"notes": ["The plasma frequency is 3.08 eV in the ab plane and 3.73 along c, with a root mean square of 3.31.", "The resistivity times λ is 28.1 × 10⁻¹⁶ Ω m² in the ab plane and 17.5 along c, with a harmonic mean of 23.4.", "The mean plasma frequency is 3.08 eV for the majority spin and 1.20 eV for the minority spin, which add in squares. In these sums the two spins have 0.09 and 0.32 states per eV and atom, with root-mean-square velocities of 7.19 and 1.47 × 10⁵ m/s. With one relaxation time, the current's spin polarisation is 74%, in favour of the majority spin.", "The remaining notes are on the crystal's structure and ground state.", "Another structure of this formula, one built by analogy with a form of Ni₂Ge, in space group Pnma, lies 25 meV per atom below the crystal."]}, "run_times": {"this_property": ["r²SCAN single point with band energies, 8 runs (9 atoms, 1,024 k-points, spin-polarised): from 18 s (bands at 64 k-points) to 41 s (bands at 484 k-points) on 16 vCPUs (AMD EPYC), summing to 4.3 min.", "BoltzTraP2, band interpolation and Boltzmann transport, 4 runs (9 atoms): from 21 s (12 bands, 64 irreducible k-points) to 38 s (15 bands, 968 irreducible k-points) on 4 vCPUs (AMD EPYC), summing to 1.7 min.", "Together these used 76 vCPU-minutes."]}}